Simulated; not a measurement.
{"formula": "KAgSiAs2", "space_group": "Cmme", "property": "relaxed structure and formation energy", "method": {"name": "r²SCAN+rVV10", "program": "dft"}, "notes": ["A learned potential took the relaxation's first steps, and DFT finished it. No distortion of lower symmetry was looked for, except any that an order of spins or orbitals brings, so the crystal may be unstable against one.", "The hull is built from a list of measured and predicted phases of these elements, in the same method. Most of those were relaxed by a learned potential and then loosely by DFT, which in a few left the potential's cell as it was.", "In our tests the cohesive energies of 22 transition metals missed by 0.4 eV per atom on average, and a compound carries its elements' errors in proportion.", "Our list of phases has no other structure of this formula, so none was compared."], "caution": "Some of these results are doubtful; see the notes after them.", "values": {"formation_energy_eV_per_atom": -0.263, "energy_above_hull_meV_per_atom": 75, "cohesive_energy_eV_per_atom": 3.27, "band_gap_eV": 0.59, "gap_is_direct": false, "least_direct_gap_eV": 0.85, "density_g_per_cm3": 4.01, "volume_Å3_per_atom": 26.91, "magnetic_order": "none", "dimensions_of_bonding": 3, "is_polar": false, "nearest_neighbours_Å": {"Si–As": 2.37, "Ag–As": 2.49, "K–As": 3.46}, "neighbours": {"K": "6 As (2 at 3.46 and 4 at 3.62 Å)", "Ag": "2 As at 2.49 Å (180° apart) and 2 Ag at 3.01 Å", "Si": "4 As at 2.37 Å [SiAs₄ tetrahedron, angles 101 to 115°]", "As": "2 Si at 2.37 Å, 1 Ag at 2.49 Å and 3 K (1 at 3.46 and 2 at 3.62 Å)"}, "shortest_distances_of_other_pairs_Å": {"Si–Si": 3.01, "Ag–Si": 3.69, "K–Ag": 3.77, "K–Si": 3.96}, "lowest_mixture_of_other_formulas": [{"formula": "KSi3As3", "space_group": "Pbam", "share_of_atoms": 0.377, "formation_energy_eV_per_atom": -0.326, "structure_is_from": "the Materials Project"}, {"formula": "K3As7", "space_group": "Pbca", "share_of_atoms": 0.231, "formation_energy_eV_per_atom": -0.446, "structure_is_from": "the Materials Project"}, {"formula": "Ag", "share_of_atoms": 0.2}, {"formula": "K2SiAs2", "space_group": "Ibam", "share_of_atoms": 0.192, "formation_energy_eV_per_atom": -0.583, "structure_is_from": "the Materials Project"}], "energy_above_that_mixture_meV_per_atom": 75}, "structure": {"cell": {"a": 6.025, "b": 13.253, "c": 6.741}, "sites": [["K", "4g", 0, 0.25, 0.2674], ["Ag", "4c", 0, 0, 0], ["Si", "4b", 0.25, 0, 0.5], ["As", "8m", 0, 0.0998, 0.6877]], "relaxed_in": "r²SCAN+rVV10", "before_relaxation": {"source": "a calculated one from the Alexandria database", "space_group": "Cmme", "cell": {"a": 6.157, "b": 13.55, "c": 6.89}, "sites": [["K", "4g", 0, 0.25, 0.2784], ["Ag", "4c", 0, 0, 0], ["Si", "4b", 0.25, 0, 0.5], ["As", "8m", 0, 0.0969, 0.6873]]}}, "notes_on_the_results": {"notes": ["With a gap as narrow as this crystal's, r²SCAN+rVV10 can put the wrong valley lowest, as it does in Ge.", "Through its 4 As, Si shares edges with 2 Si. That count leaves out K and Ag.", "The formation energy is relative to bcc K, fcc Ag, diamond Si and grey As.", "No moments survive from a start with parallel spins.", "The band gap is indirect, from Γ to a point near k = (0.32, 1, 0.25). The least direct gap lies at Γ. Here k is in the reciprocal axes of the conventional cell.", "At its size, the gap in r²SCAN+rVV10 is typically 20 to 40% too narrow, by our tests, and can be under half the real one."], "on_the_method": {"known_error": "On compounds with a large volume per atom in our tests, it missed measured formation enthalpies by 0.06 eV per atom and volumes by 1.7% on average. Its competing phases and elements may have used any of our builds. Put on one zero, their energies agreed within 0.13 meV per atom in nine of ten, but about one magnetic run in fifty ended in another state."}}, "run_times": {"relaxation_and_ground_state": ["The learned potential PET-MAD, first guess at the structure, which DFT may not use (10 atoms): 10 s on 4 vCPUs (AMD EPYC).", "r²SCAN+rVV10 single point, 3 runs (10 atoms): from 21 s (36 k-points, spin-polarised) to 27 s (192 k-points) on 4 vCPUs (Intel Xeon), summing to 72 s.", "r²SCAN+rVV10 relaxation (10 atoms, 96 k-points, 6 steps): 14 s on 16 vCPUs (Intel Xeon).", "r²SCAN+rVV10 single point with band energies (10 atoms, 96 k-points, bands at 84 k-points): 17 s on 16 vCPUs (Intel Xeon).", "r²SCAN+rVV10 single point with band energies (10 atoms, 96 k-points, bands at 22 k-points): 21 s on 4 vCPUs (Intel Xeon).", "Together these used 15 vCPU-minutes."]}}